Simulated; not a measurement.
{"formula": "La5Ga2Al", "space_group": "I4/mcm", "property": "a calculation that gave no result", "of": {"calculation": "magnetocrystalline anisotropy", "settings": {"functional": "r2SCAN", "self-consistent": false}}, "method": {"name": "magnetocrystalline anisotropy, for the crystal as relaxed in r²SCAN", "program": "dft"}, "caution": "The crystal's structure or ground state is in some doubt; see the notes after the results.", "structure": {"cell": {"a": 8.162, "c": 14.659}, "sites": [["La", "4c", 0, 0, 0], ["La", "16l", 0.1766, 0.6766, 0.1494], ["Ga", "8h", 0.3862, 0.8862, 0], ["Al", "4a", 0, 0, 0.25]], "relaxed_in": "r²SCAN", "starting_structure": "a calculated one from the Alexandria database"}, "ground_state": {"method": "r²SCAN", "program": "dft", "energy_above_hull_meV_per_atom": 25, "magnetic_order": "ferromagnetic", "kind_of_order_is_decided_in_this_method": false}, "notes_on_the_results": {"notes": ["The anisotropy is not settled, since the spins' response to spin–orbit coupling could not be solved.", "The remaining notes are on the crystal's structure and ground state.", "DFT often gives a metal weak moments that the real one lacks, so this one's may not be real."]}, "run_times": {"this_calculation": ["r²SCAN single point with force-theorem magnetic anisotropy, stopped by an error, 2 runs (16 atoms, 75 k-points, spin-polarised): 72 s to 2.7 min each on 16 vCPUs (AMD EPYC)."]}}